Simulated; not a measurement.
{"formula": "Ag4SBr2", "space_group": "P2_1/m", "property": "band gap", "method": {"name": "HSE06, without phonons or spin–orbit coupling, but for the values that name the coupling", "program": "dft", "known_error": "In our tests on 80 compounds of Cu or Ag, HSE06 missed the measured gap by 0.35 eV on average, and was usually too narrow."}, "notes": ["Coordinates of k are in the reciprocal axes of the conventional cell."], "caution": "The crystal's structure or ground state is in some doubt; see the notes after the results.", "values": {"band_gap_eV": 1.59, "gap_type": "indirect", "valence_top_at": "zone-boundary point k = (0.5, 0, −0.5)", "conduction_bottom_at": "Γ", "least_direct_gap_eV": 2.11, "least_direct_gap_at": "Γ", "band_gap_with_spin_orbit_eV": 1.58}, "structure": {"cell": {"a": 5.768, "b": 6.327, "c": 9.367, "beta": 105.38}, "sites": [["Ag", "2e", -0.0698, 0.25, 0.1376], ["Ag", "2e", 0.4536, 0.25, 0.1941], ["Ag", "4f", 0.195, 0.4844, 0.3972], ["S", "2e", 0.8391, 0.25, 0.3772], ["Br", "2e", 0.1562, 0.25, 0.9356], ["Br", "2e", 0.5137, 0.25, 0.6802]], "relaxed_in": "r²SCAN+rVV10", "starting_structure": "a calculated one from the Alexandria database"}, "ground_state": {"method": "r²SCAN+rVV10", "program": "dft", "energy_above_hull_meV_per_atom": 61, "band_gap_eV": 0.97, "magnetic_order": "none"}, "notes_on_the_results": {"notes": ["The gap with spin–orbit coupling is HSE06's, less the 0.01 eV that the coupling takes from the gap in r²SCAN on this structure.", "The remaining notes are on the crystal's structure and ground state.", "The crystal's relaxation moved far from the starting structure."]}, "run_times": {"this_property": ["HSE06 single point with band energies (14 atoms, 60 k-points, bands at 6 k-points): 51 s on 16 vCPUs (Intel Xeon).", "r²SCAN single point, 2 runs (14 atoms): 9 s (30 k-points) and 21 s (120 k-points) on 4 vCPUs (Intel Xeon).", "r²SCAN single point with band energies, 2 runs (14 atoms, 72 k-points): 6 s (bands at 43 k-points) and 9 s (bands at 148 k-points) on 16 vCPUs (AMD EPYC).", "r²SCAN+SOC single point with band energies (14 atoms, 60 k-points, with a search for the band edges over many further k-points): 41 s on 16 vCPUs (Intel Xeon).", "Together these used 31 vCPU-minutes.", "Of these, the runs added for a study of the band edges with spin–orbit coupling (methods run: r²SCAN, r²SCAN+SOC) used 17 vCPU-minutes.", "A calculation may also rest on runs that weren't added for it."]}}